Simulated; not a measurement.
{"formula": "Rb2ReBr4F2", "space_group": "C2/m", "property": "Bader charges", "method": {"name": "r²SCAN+rVV10, with Bader's analysis of the density", "program": "our DFT code", "known_error": "In our tests on over 100 crystals, our DFT code's and VASP's mean charges of an element differed by 0.01 e in the median, and by about 0.3 e at most, in perchlorates, where our DFT code's match a calculation with all the electrons."}, "notes": ["A Bader charge is not an oxidation state: in a salt it's usually smaller, and in an alloy it also counts how the atoms share the space.", "Our own script averages the atoms' charges, and gives any maximum of the density on a bond between two like atoms of a non-metal or metalloid to those atoms.", "The values leave out spin–orbit coupling.", "The remaining notes are on the crystal's structure and ground state.", "Without a U, the gap in r²SCAN+rVV10 of a compound with moments on an open d shell can be several times too narrow.", "With spin–orbit coupling a gap in r²SCAN+rVV10 is usually too narrow, so it needn't be nearer the real one than the gap without.", "The magnetic orders were compared without spin–orbit coupling, which is strong on Re, and can change which is lowest.", "r²SCAN+rVV10 can choose the wrong magnetic order, or give one to a crystal that really has none."], "structure": {"cell": {"a": 11.938, "b": 7.275, "c": 7.269, "beta": 127.33}, "sites": [["Rb", "4i", 0.2504, 0, 0.6937], ["Re", "2a", 0, 0, 0], ["Br", "8j", 0.0357, 0.2442, 0.7939], ["F", "4i", 0.2009, 0, 0.2603]], "relaxed_in": "r²SCAN+rVV10", "starting_structure": "a calculated one from the Alexandria database"}, "values": {"mean_charges_e": {"Rb": 0.87, "Re": 1.86, "Br": -0.54, "F": -0.72}, "mean_basin_volumes_Å3": {"Rb": 27.4, "Re": 13.8, "Br": 36.3, "F": 17.8}}, "ground_state": {"method": "r²SCAN+rVV10", "program": "our DFT code", "energy_above_hull_meV_per_atom": 42, "magnetic_order": "antiferromagnetic"}, "run_times": {"this_property": ["Our DFT code, r²SCAN+rVV10 single point with Bader charges (18 atoms, 72 k-points, spin-polarised): 45 s on 16 vCPUs (Intel Xeon)."]}}